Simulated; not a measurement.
{"formula": "K5NbO4Cl2", "space_group": "Amm2", "property": "spin–orbit splittings at the band edges", "method": {"name": "r²SCAN with spin–orbit coupling", "program": "dft", "known_error": "In our tests on 11 semiconductors with no atom heavier than tellurium, r²SCAN's split-off energies were typically 5% under the measured ones (in Carrier and Wei, arXiv:cond-mat/0403409), while its gaps are usually too narrow, and its spin splittings have had only one test against measurement (Sakano et al., arXiv:1205.3005)."}, "notes": ["The bands, and so the gap, were made self-consistent with spin–orbit coupling, with no atom moved.", "Coordinates of k are in the reciprocal axes of the conventional cell.", "The remaining notes are on the crystal's structure and ground state.", "In a wide-gap oxide of Ti, V, Nb, Ta, Mo or W, the gap in r²SCAN is typically 0 to 15% below the measured edge of absorption, by our tests."], "structure": {"cell": {"a": 8.321, "b": 10.19, "c": 6.548}, "sites": [["K", "2a", 0, 0, 0], ["K", "8f", 0.2916, 0.1802, 0.3867], ["Nb", "2b", 0.5, 0, 0.8998], ["O", "4c", 0.3216, 0, 0.0703], ["O", "4e", 0.5, 0.1479, 0.7312], ["Cl", "4d", 0, 0.195, 0.6548]], "relaxed_in": "r²SCAN", "starting_structure": "a calculated one from the Alexandria database"}, "values": {"r²SCAN_gap_without_the_coupling_eV": 4.58, "r²SCAN_gap_with_the_coupling_eV": 4.58, "valence_top_at": "zone-boundary point k = (0, 1, 0)", "conduction_bottom_at": "Γ", "valence_spin_splitting_meV": 0, "valence_spin_splitting_coefficient_α_eV_Å": "under 0.05", "conduction_spin_splitting_meV": 0, "conduction_spin_splitting_coefficient_α_eV_Å": "under 0.05"}, "ground_state": {"method": "r²SCAN", "program": "dft", "energy_above_hull_meV_per_atom": 49, "magnetic_order": "none"}, "notes_on_the_results": {"notes": ["Without the coupling, neither edge is a threefold level that lies clear of the other bands, so no split-off energy is given.", "Spins at the valence edge: the band's two branches lie within 1 meV of each other. Near the zone-boundary point k = (0, 1, 0) they have no splitting that is linear in k, or one with a coefficient under 0.05 eV Å. The fit gives about 0.008, which is too small to be resolved here.", "Spins at the conduction edge: the band's two branches lie within 1 meV of each other. Near Γ they have no splitting that is linear in k, or one with a coefficient under 0.05 eV Å. The fit gives about 0.011, which is too small to be resolved here."]}, "run_times": {"this_property": ["r²SCAN+SOC single point with band energies (12 atoms, 45 k-points, with a search for the band edges over many further k-points): 68 s on 16 vCPUs (Intel Xeon)."]}}